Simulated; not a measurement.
{"formula": "TaNi2Rh", "space_group": "Amm2", "property": "Bader charges", "method": {"name": "r²SCAN, with Bader's analysis of the density", "program": "our DFT code", "known_error": "In our tests on over 100 crystals, our DFT code's and VASP's mean charges of an element differed by 0.01 e in the median, and by about 0.3 e at most, in perchlorates, where our DFT code's match a calculation with all the electrons."}, "notes": ["A Bader charge is not an oxidation state: in a salt it's usually smaller, and in an alloy it also counts how the atoms share the space.", "Our own script averages the atoms' charges, and gives any maximum of the density on a bond between two like atoms of a non-metal or metalloid to those atoms.", "Electrons between the atoms, as in an electride, count as an atom's unless the density has a maximum there.", "The values leave out spin–orbit coupling."], "structure": {"cell": {"a": 4.243, "b": 5.354, "c": 9.075}, "sites": [["Ta", "2a", 0, 0, 0], ["Ta", "2b", 0.5, 0, 0.3305], ["Ni", "2a", 0, 0, 0.5023], ["Ni", "2b", 0.5, 0, 0.8297], ["Ni", "4d", 0, 0.2395, 0.7534], ["Rh", "4e", 0.5, 0.2417, 0.5861]], "relaxed_in": "r²SCAN", "starting_structure": "a calculated one, made by putting other elements into a structure from the Materials Project or the Crystallography Open Database and relaxing it with the learned potential PET-OMat"}, "values": {"mean_charges_e": {"Ta": 1.47, "Ni": -0.35, "Rh": -0.78}, "mean_basin_volumes_Å3": {"Ta": 12.5, "Ni": 11.8, "Rh": 15.4}}, "ground_state": {"method": "r²SCAN", "program": "our DFT code", "energy_above_hull_meV_per_atom": 8, "magnetic_order": "none"}, "run_times": {"this_property": ["Our DFT code, r²SCAN single point with Bader charges (8 atoms, 864 k-points): 65 s on 4 vCPUs (AMD EPYC)."]}}